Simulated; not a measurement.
{"formula": "Pr3Si2O7Cl3", "space_group": "P2_1", "property": "piezoelectric response", "method": {"name": "r²SCAN, from the Berry phases and stresses of strained cells, the Born charges and the vibrations at Γ, at 0 K", "program": "our DFT code", "known_error": "In our tests of r²SCAN on three crystals like wurtzite, d₃₃ was 2 to 20% from the measured one, and a soft crystal's coefficients, or those whose electrons' and atoms' parts largely cancel, can be much further off; none of those tests used our PAW files with 4f in the core."}, "notes": ["The coefficients are the independent ones of one domain, in Voigt's notation, with x along a and y in the plane of a and b. e is for a held strain, and d for a free crystal. Both change sign in the inverted crystal.", "The remaining notes are on the crystal's structure and ground state.", "Pr is calculated as trivalent, with its 4f electrons held in the core, so their moment and levels are left out. Its PAW file is pslibrary's, regenerated with an added f projector that was set by agreement with VASP.", "Pr's filled 4f level can really lie above the anions' bands, and narrow the gap greatly.", "The gap in r²SCAN is usually too narrow, unless a real 4f level lies inside it."], "values": {"largest_longitudinal_e_C_per_m2": 0.72, "largest_longitudinal_d_pC_per_N": 5.5, "largest_shear_d_pC_per_N": 9.1, "size_of_hydrostatic_d_pC_per_N": 4.1, "largest_longitudinal_g_mV_m_per_N": 46.3, "largest_thickness_coupling_k2_percent": 2.8, "largest_shear_thickness_coupling_k2_percent": 3.4, "largest_clamped_film_e31f_C_per_m2": 0.27, "largest_harvesting_figure_GPa": 0.64, "e_C_per_m2": {"e14": -0.19, "e16": -0.11, "e21": -0.14, "e22": -0.65, "e23": -0.32, "e25": -0.21, "e34": -0.35, "e36": -0.16}, "d_pC_per_N": {"d14": -3.9, "d16": -2.3, "d21": 1.3, "d22": -4.5, "d23": -0.9, "d25": -3.7, "d34": -7.3, "d36": -3.1}, "elastic_constants_GPa": {"C11": 152, "C12": 62.8, "C13": 63.3, "C22": 148, "C23": 55.6, "C33": 158, "C44": 47.5, "C55": 51.8, "C66": 44.3, "C15": -2.4, "C25": 3.5, "C35": 2.0, "C46": 2.6}}, "structure": {"cell": {"a": 5.329, "b": 12.132, "c": 7.968, "beta": 110.73}, "sites": [["Pr", "2a", 0.1115, 0, 0.0802], ["Pr", "2a", 0.1755, 0.4775, 0.4697], ["Pr", "2a", 0.3562, 0.7539, 0.7977], ["Si", "2a", 0.2208, 0.1629, 0.4351], ["Si", "2a", 0.4303, 0.0507, 0.8166], ["O", "2a", 0.0445, 0.5943, 0.6925], ["O", "2a", 0.129, 0.289, 0.4026], ["O", "2a", 0.2238, 0.9479, 0.8035], ["O", "2a", 0.2559, 0.1224, 0.638], ["O", "2a", 0.2834, 0.5132, 0.1929], ["O", "2a", 0.4429, 0.112, -0.002], ["O", "2a", 0.47, 0.1253, 0.3759], ["Cl", "2a", 0.0152, 0.755, 0.0048], ["Cl", "2a", 0.2871, 0.8781, 0.4425], ["Cl", "2a", 0.3754, 0.3817, 0.8332]], "relaxed_in": "r²SCAN", "starting_structure": "a measured one from the Crystallography Open Database"}, "ground_state": {"method": "r²SCAN", "program": "our DFT code", "energy_above_hull_meV_per_atom": 1, "magnetic_order_without_4f_moments": "none"}, "notes_on_the_results": {"notes": ["The longitudinal e is largest in size along (x, y, z) = (0.30, 0.80, 0.52), at −0.72 C/m². Of that, +0.04 comes from the electrons with the atoms held, and −0.76 from the atoms' shifts.", "A plate's most nearly longitudinal thickness vibration has a coupling k² of up to 2.8%, with the plate's normal along (x, y, z) = (0.25, 0.83, 0.50). Along it, the static permittivity with the cell held is 13.0, and the stiffness against stretching is 154 GPa. A shear thickness vibration's k² is up to 3.4%, with the normal along (x, y, z) = (0.43, 0.00, 0.90). Its motion is along (x, y, z) = (0.00, 1.00, 0.00), with an e of 0.44 C/m² in size and a stiffness at zero field of 48.9 GPa. The static permittivity along that normal is 13.1.", "In a film that its substrate holds in the plane, the transverse coefficient e₃₁,f, which is the charge on its faces for a stretch in the plane, is up to 0.27 C/m² in size, with the film's normal along (x, y, z) = (0.28, 0.81, 0.51). With that normal, e₃₁,f is +0.27 C/m² for a stretch along (x, y, z) = (0.83, 0.06, −0.56), against +0.09 for one across that. Of the +0.27, 0.00 comes from the electrons with the atoms held, and +0.27 from the atoms' shifts. The harvesting figure e₃₁,f²/ε is up to 0.64 GPa, with the normal along (x, y, z) = (0.27, 0.82, 0.51), where the film's relative permittivity is 13.4.", "In size, the largest longitudinal d is 5.5 pC/N, along (x, y, z) = (0.31, 0.75, 0.58). The largest voltage coefficient g of a plate with electrodes on its faces, which is d over the free crystal's permittivity, both along its normal, is 46.3 mV m/N, along (x, y, z) = (0.29, 0.75, 0.59). The largest shear coefficient of any cut is 9.1 pC/N in size, with the field along (x, y, z) = (0.46, 0.00, 0.89), and the shear in a plane that contains the field. The hydrostatic coefficient, which is the polarisation that an equal pressure on all sides gives, is 4.1 pC/N in size. For a field along the polar axis, in whichever sense gives the larger result, the least of the three principal strain coefficients is −2.4 pC/N."]}, "run_times": {"this_property": ["Our DFT code, r²SCAN DFPT Γ-point phonons, permittivity and Born charges with their ground state (30 atoms, 24 k-points, 96-point k-mesh for the field's response in a reduced basis): 38 min on 16 vCPUs (Intel Xeon).", "Our DFT code, r²SCAN single point with Berry-phase polarisation, 9 runs (30 atoms, 40 k-points): 22 to 37 s each on 16 vCPUs (Intel Xeon), summing to 4.0 min.", "Together these used 11 vCPU-hours."]}}